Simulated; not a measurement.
{"formula": "SnHCl3", "space_group": "P2_1/c", "property": "Mössbauer parameters", "of": {"nucleus": "119Sn"}, "method": {"name": "r²SCAN+rVV10", "program": "dft", "known_error": "In our tests its isomer shifts missed 27 measured ones by 0.12 mm/s on average, and its splittings were typically a quarter off, and too large for tin(II)."}, "notes": ["The parameters are for atoms at rest. Velocities are for the γ ray of 23.87 keV. The splitting has the sign of eQVzz, for the excited level's tabulated quadrupole moment Q of −132 mb (Stone, IAEA, INDC(NDS)-0833, 2021).", "The isomer shift is against CaSnO₃ or SnO₂, from the density at the nucleus by a straight line that is fitted to the measured shifts of 27 sites. How well it ranks similar crystals hasn't been tested.", "Spin–orbit coupling is left out, which can move the gradients at and beside Sn. In our tests it moved some heavy elements' by next to nothing, and Bi's in Bi₂Se₃ by over half.", "The remaining notes are on the crystal's structure and ground state.", "The gap of a halide in r²SCAN+rVV10 is typically 25 to 35% too narrow, by our tests."], "values": {"sites": {"Sn": {"isomer_shift_mm_per_s": 3.84, "quadrupole_splitting_mm_per_s": 1.1, "Vzz_1e21_V_per_m2": -13.2, "asymmetry": 0.23, "Vzz_axis": "at 38° to its shortest bond (to Cl)"}}}, "structure": {"cell": {"a": 8.123, "b": 6.554, "c": 11.079, "beta": 116.42}, "sites": [["Sn", "4e", 0.1273, 0.2517, 0.1168], ["H", "4e", 0.3649, 0.7325, 0.9115], ["Cl", "4e", 0.056, 0.103, 0.3797], ["Cl", "4e", 0.1953, 0.5942, 0.4871], ["Cl", "4e", 0.4412, 0.6554, 0.8403]], "relaxed_in": "r²SCAN+rVV10", "starting_structure": "a calculated one from the Alexandria database"}, "ground_state": {"method": "r²SCAN+rVV10", "program": "dft", "energy_above_hull_meV_per_atom": 30, "magnetic_order": "none"}, "notes_on_the_results": {"notes": ["By Löwdin's projections, Sn's valence shell holds 1.90 s and 1.38 p electrons, of which the p orbital along the axis of Vzz holds 0.55 electrons, and the two across it 0.41 each on average. These counts move charge from anions to cations, so they compare only between sites with like neighbours, and to about 0.03 electron. In our tests an imbalance of under 0.2 electron followed the gradient poorly. In a few test crystals an s electron was worth about +3.6 mm/s of shift, and a p electron −0.4."]}, "run_times": {"this_property": ["r²SCAN+rVV10 single point with electric field gradients (20 atoms, 72 k-points): 6 s on 16 vCPUs (AMD EPYC).", "r²SCAN+rVV10 single point (20 atoms, 72 k-points): 12 s on 16 vCPUs (AMD EPYC).", "Together these used 4.8 vCPU-minutes."]}}